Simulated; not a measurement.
{"formula": "CaO", "space_group": "Fm-3m", "property": "the electronic and static permittivities, Born charges and optical vibrations at Γ", "method": {"name": "the dielectric response, starting from the crystal as relaxed in HSE06", "program": "our DFT code", "run_in": "HSE06", "as_run": ["Our DFT code calculated the response to a field and the vibrations at Γ by perturbation theory in HSE06, for the relaxed crystal."], "by_quantity": ["birefringence: HSE06, of the electrons alone, at long wavelengths; in size", "refractive index: HSE06, of the electrons alone, at long wavelengths"], "in_general": "Perturbation theory gives the electronic permittivity and, except in most magnets, the Born charges. Where it can't take the ground state's functional, another stands in. Harmonic vibrations give the ions' part. Against measurements, r²SCAN's electronic permittivity was typically 5% off (HSE06's 2%), at worst 31% high or 66% low, and the top frequency 3%. Across 120 crystals, r²SCAN's static permittivity was typically 4% off below 20, and 21% above. Our DFT code gives the electrons' response and force constants. A repeat uses VASP. Our own scripts take slopes where runs give only forces or Berry phases, impose symmetry and sum rules, find the modes, and apply Gonze and Lee's formulas."}, "notes": ["Our DFT code calculated the response to a field and the vibrations at Γ by perturbation theory in HSE06, for the relaxed crystal."], "values": {"electronic_permittivity": 3.34, "static_permittivity": 14.1, "refractive_index": 1.828, "birefringence": 0, "lowest_optical_vibration_at_Γ_in_cm⁻¹": 277, "highest_vibration_at_Γ_without_the_longitudinal_shift_in_cm⁻¹": 277, "highest_vibration_at_Γ_with_the_longitudinal_shift_in_cm⁻¹": 569}, "structure": {"cell": {"a": 4.799}, "sites": [["Ca", "4a", 0, 0, 0], ["O", "4b", 0.5, 0.5, 0.5]], "relaxed_in": "HSE06", "starting_structure": "a measured one from the Crystallography Open Database"}, "notes_on_the_results": {"notes": ["Electronic permittivity ε∞, with the ions held: 3.34. Well below the gap and above the vibrations, the mean gives a refractive index of 1.828.", "Born charges in e, as means over directions: Ca +2.30, O −2.30.", "Static permittivity, with the ions free and the cell held: 14.1. The ions' part comes from the vibration at 277 cm⁻¹, whose kinetic energy is 71% O and 29% Ca.", "Optical vibrations at Γ, without the longitudinal shift, in cm⁻¹: 277* (×3). Those marked * are infrared-active. With the field that a long polar wave brings, the highest frequency in any direction is 569 cm⁻¹."]}, "run_times": {"this_calculation": ["Our DFT code, HSE06 DFPT Γ-point phonons with their ground state (2 atoms, 7×7×7 k-mesh): 12 s on 16 vCPUs (Intel Xeon).", "Our DFT code, HSE06 single point (2 atoms, 5×5×5 k-mesh): 2 s on 16 vCPUs (Intel Xeon).", "Our DFT code, HSE06 DFPT permittivity and Born charges with their ground state (2 atoms, 5×5×5 k-mesh, 6×6×6 k-mesh for the field's response in a reduced basis, 4×4×4 k-mesh for the exact exchange in that response): 16 s on 16 vCPUs (Intel Xeon).", "Together these used 8.0 vCPU-minutes."]}}